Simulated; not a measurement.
{"material": "amorphous SiO₂/largely crystalline HfO₂ with an oxide layer of 75% Pb and 25% Th", "family": "dipole layers between amorphous silica and largely crystalline hafnia", "design": {"dopant": "Pb", "codopant": "Th", "share": 25}, "added_cations_1e14_per_cm2": {"Pb": 5.44, "Th": 1.81}, "method": "Learned potentials made this structure. NEP89 quenched the two films, and PET-MAD relaxed them, and then, with every mass set to 25 u, melted the middle of the stack at 5000 K, held it at 3200 K for 4.5 ps, cooled it to 1400 K in 9 ps and then to 100 K, and relaxed it. r²SCAN at 500 eV (PAW, Γ point, dipole correction) then relaxed it for up to 12 steps, towards 0.12 eV/Å. Atoms tagged 0 stayed where the potentials put them, and those tagged 2 moved as one body. The undoped stacks' and crystalline oxides' values were calculated beforehand in the DFT code, with the same PAW files. A threshold shift is the vacuum step of a blank, which is the same stack with a layer of HfO₂, less this stack's.", "check_against_measurements": "This method missed its check: for six elements, differences between mean shifts were 0.32 V off, where 0.25 was allowed and predicting no change gives 0.44. That supports a large change's direction, and not its size. The other quantities are unchecked. No measured shift was compared for Pb. No measured shift was compared for Th.", "limits": "There is no silicon channel, gate metal or fixed charge, and the layer was put at the interface by hand. The potentials have no explicit long-range electrostatics. PET-MAD's energies favour large dipoles more than r²SCAN's do, so it probably exaggerates differences between layers. The slab's free faces can set its gap. The melt's height is fixed by an assumed volume for each oxide, which the added thickness mostly repeats.", "note": "This is one small glass. Its step scatters from glass to glass by 0.6 to 1.2 V, depending on the layer, so only the mean of many is a prediction. A state's shares are as the DFT code divides it among the atoms, and another division would give other shares.", "zero_of_the_shifts": "The blank only adds HfO₂ to HfO₂, which should shift nothing, yet its vacuum step lies 0.26 ± 0.05 V from that of the stack with no layer, for an unknown cause. So the zero of these shifts is unsure by about that much, and those from the blank were mostly more negative than the measured ones.", "threshold_shift_of_all_cells_V": {"mean": -0.705, "standard_error": 0.078, "cells": 128, "mean_from_the_stack_with_no_layer": -0.44}, "r2SCAN": {"vacuum_step_hafnia_less_silica_eV": -0.907, "slab_gap_eV": 3.469, "highest_filled_state_shares": {"O": 0.95, "Si": 0.0, "Hf": 0.05, "Pb": 0.0, "Th": 0.0}, "lowest_empty_state_shares": {"O": 0.41, "Si": 0.0, "Hf": 0.09, "Pb": 0.5, "Th": 0.0}, "threshold_shift_V": -0.72, "largest_force_left_eV_per_angstrom": 0.111, "dopants": {"Pb": {"effective_coordination_number": 3.56, "oxygen_bond_angstrom": 2.407, "share_of_its_oxygens_on_Si": 0.45, "share_of_its_oxygens_on_Hf": 0.68}, "Th": {"effective_coordination_number": 5.26, "oxygen_bond_angstrom": 2.315, "share_of_its_oxygens_on_Si": 0.64, "share_of_its_oxygens_on_Hf": 0.36}}, "Si_O_Si_bridges": 40, "oxygens_on_one_Si": 16, "O_O_bonds": 0}, "structure_from_the_learned_potentials": {"cell_angstrom": [10.5, 10.5, 30.0], "elements": "O O O Si O Si Si Si O O O O O O Si O Si Si O O O O O O Si O Si O O Si Si Si O Si O O O Si Si O O O O O O O O Si O O O Si O Si O O O O O O Si O Si O Si O Si O Si O Si O O O O O O O Hf O O O O O O Hf Hf Hf O Hf O Hf O O Hf O O O O O O O O O O Hf O O Hf O O O O Hf O Hf Hf O O O O Hf O Hf O O Hf O O O Hf Hf O O Hf Hf Hf Hf O Hf Hf O O Hf Pb O Pb Pb Th O O O O O Th O Pb Pb O O Pb O", "tags": "101000111111111001111000110001010101111100111011101011100000001001110000112112112122122211111222121211211222112211112222212112211111212222212221111111111111111111", "positions_angstrom": [[3.795, 6.662, 16.809], [4.009, 0.845, 5.96], [2.366, 1.098, 12.117], [4.506, 9.771, 6.075], [3.148, 3.468, 6.428], [2.521, 4.906, 7.024], [4.265, 3.812, 9.035], [8.988, 1.988, 10.064], [5.286, 8.539, 15.544], [7.67, 5.93, 10.027], [1.535, 3.545, 11.987], [0.275, 6.835, 12.761], [5.332, 6.332, 11.287], [10.221, 5.554, 10.591], [5.173, 4.428, 14.064], [4.399, 2.02, 8.32], [7.486, 9.611, 6.267], [6.413, 0.32, 11.04], [8.39, 7.481, 19.978], [5.236, 1.179, 11.776], [6.337, 3.409, 13.598], [7.993, 0.663, 6.126], [10.472, 0.589, 6.51], [8.596, 8.468, 5.852], [3.776, 7.977, 15.861], [7.049, 9.75, 12.131], [9.773, 7.464, 6.408], [3.448, 8.718, 5.364], [9.188, 4.302, 8.538], [3.854, 0.576, 12.583], [3.411, 1.947, 7.023], [8.475, 8.829, 11.962], [0.634, 7.739, 5.519], [8.897, 4.884, 9.988], [2.069, 1.305, 7.681], [4.235, 1.042, 14.113], [2.326, 5.871, 11.362], [9.545, 9.462, 14.541], [2.898, 4.387, 11.734], [10.412, 1.675, 10.884], [2.666, 6.396, 6.316], [0.243, 10.16, 8.906], [9.018, 8.806, 10.41], [7.722, 1.119, 10.597], [3.652, 3.61, 10.511], [9.349, 5.873, 6.336], [5.741, 9.916, 9.921], [0.825, 6.541, 11.28], [0.915, 7.848, 10.29], [8.902, 1.745, 8.404], [6.817, 5.614, 17.758], [9.834, 4.478, 7.049], [5.675, 4.612, 9.167], [0.984, 2.023, 12.118], [8.574, 3.456, 10.693], [1.863, 9.152, 7.204], [10.144, 7.732, 7.985], [6.03, 9.548, 5.494], [9.42, 3.087, 6.244], [0.948, 4.583, 7.198], [9.185, 1.55, 6.804], [3.348, 5.159, 8.382], [6.044, 6.078, 9.872], [7.209, 9.273, 7.83], [2.166, 7.961, 6.09], [0.242, 2.018, 13.57], [10.313, 8.633, 9.382], [7.792, 7.459, 12.464], [1.078, 0.036, 7.566], [4.611, 9.432, 7.673], [5.838, 8.989, 8.628], [5.655, 7.423, 9.016], [4.735, 4.122, 15.59], [8.91, 2.504, 19.674], [1.628, 4.209, 24.583], [8.021, 10.304, 19.72], [0.074, 4.126, 15.922], [4.067, 0.7, 24.633], [6.164, 9.649, 20.191], [6.492, 2.179, 18.855], [1.663, 2.462, 22.627], [6.226, 8.253, 18.656], [1.627, 0.709, 24.58], [6.88, 7.703, 24.584], [9.459, 9.012, 17.778], [5.504, 4.203, 23.11], [0.256, 4.205, 23.108], [8.173, 5.952, 24.208], [8.071, 8.877, 14.775], [0.422, 2.121, 19.984], [2.781, 9.16, 16.487], [4.858, 5.062, 17.39], [2.443, 2.13, 19.877], [4.07, 4.202, 24.634], [5.504, 0.701, 23.111], [9.317, 0.705, 24.636], [4.414, 10.421, 19.296], [1.665, 9.453, 22.626], [3.289, 7.505, 14.362], [9.32, 4.204, 24.634], [8.548, 2.704, 16.581], [1.168, 9.356, 18.905], [9.636, 2.456, 22.818], [10.353, 1.128, 18.125], [1.604, 1.146, 16.186], [8.171, 9.452, 24.209], [9.641, 9.457, 22.82], [4.388, 2.452, 22.82], [0.726, 9.891, 17.003], [9.938, 5.5, 18.467], [6.914, 5.954, 22.625], [9.639, 5.954, 22.814], [0.082, 0.453, 20.924], [9.667, 5.835, 20.368], [5.602, 7.868, 21.031], [8.185, 1.246, 18.022], [8.17, 2.454, 24.211], [4.389, 9.451, 22.818], [6.916, 9.448, 22.627], [6.879, 4.206, 24.581], [1.629, 7.702, 24.577], [6.508, 6.495, 19.787], [1.665, 5.95, 22.622], [0.022, 2.184, 15.531], [4.134, 3.432, 18.269], [4.39, 5.951, 22.818], [0.253, 0.707, 23.11], [5.769, 1.006, 21.045], [5.281, 3.731, 20.86], [5.925, 5.896, 14.056], [9.763, 9.156, 19.817], [4.43, 1.964, 19.64], [9.321, 7.702, 24.63], [7.796, 4.891, 20.367], [0.256, 7.703, 23.106], [5.508, 7.701, 23.111], [2.92, 5.951, 24.206], [2.919, 2.453, 24.209], [4.069, 7.701, 24.634], [7.206, 2.935, 20.594], [2.921, 9.45, 24.208], [6.913, 2.452, 22.628], [6.876, 0.702, 24.581], [8.95, 4.749, 16.945], [6.586, 1.368, 14.255], [9.645, 0.314, 15.483], [3.155, 4.832, 20.544], [8.299, 5.494, 13.457], [7.382, 8.256, 16.753], [0.285, 8.669, 15.269], [0.225, 4.123, 20.905], [4.638, 5.935, 19.303], [3.85, 4.444, 13.056], [4.02, 9.493, 12.384], [5.28, 7.784, 12.982], [8.567, 6.171, 15.67], [2.742, 8.869, 20.386], [3.824, 0.796, 16.371], [9.612, 9.562, 12.902], [0.234, 7.602, 20.888], [1.181, 6.532, 14.757], [7.076, 0.024, 16.979]]}, "structure_after_r2SCAN": {"cell_angstrom": [10.5, 10.5, 30.0], "elements": "O O O Si O Si Si Si O O O O O O Si O Si Si O O O O O O Si O Si O O Si Si Si O Si O O O Si Si O O O O O O O O Si O O O Si O Si O O O O O O Si O Si O Si O Si O Si O Si O O O O O O O Hf O O O O O O Hf Hf Hf O Hf O Hf O O Hf O O O O O O O O O O Hf O O Hf O O O O Hf O Hf Hf O O O O Hf O Hf O O Hf O O O Hf Hf O O Hf Hf Hf Hf O Hf Hf O O Hf Pb O Pb Pb Th O O O O O Th O Pb Pb O O Pb O", "tags": "101000111111111001111000110001010101111100111011101011100000001001110000112112112122122211111222121211211222112211112222212112211111212222212221111111111111111111", "positions_angstrom": [[3.709, 5.983, 16.378], [4.009, 0.845, 5.96], [2.254, 1.005, 11.976], [4.506, 9.771, 6.075], [3.148, 3.468, 6.428], [2.521, 4.906, 7.024], [4.237, 3.769, 9.006], [8.9, 1.983, 10.052], [5.007, 8.169, 15.382], [7.602, 5.888, 9.968], [1.41, 3.446, 11.972], [0.148, 6.715, 12.714], [5.188, 6.164, 11.191], [10.16, 5.584, 10.499], [5.186, 4.294, 13.732], [4.399, 2.02, 8.32], [7.486, 9.611, 6.267], [6.316, 0.359, 11.02], [8.058, 6.898, 19.745], [5.061, 1.14, 11.686], [6.351, 3.427, 13.02], [7.993, 0.663, 6.126], [10.472, 0.589, 6.51], [8.596, 8.468, 5.852], [3.563, 7.425, 15.648], [7.014, 9.862, 12.123], [9.773, 7.464, 6.408], [3.448, 8.718, 5.364], [9.188, 4.302, 8.538], [3.721, 0.472, 12.468], [3.411, 1.947, 7.023], [8.297, 8.808, 11.817], [0.634, 7.739, 5.519], [8.843, 4.874, 9.962], [2.069, 1.305, 7.681], [4.073, 0.89, 14.007], [2.211, 5.789, 11.298], [9.36, 9.061, 14.407], [2.76, 4.294, 11.652], [10.281, 1.587, 10.876], [2.666, 6.396, 6.316], [0.243, 10.16, 8.906], [8.908, 8.838, 10.29], [7.547, 1.212, 10.49], [3.529, 3.544, 10.433], [9.349, 5.873, 6.336], [5.712, 9.866, 9.936], [0.746, 6.523, 11.24], [0.844, 7.878, 10.325], [8.902, 1.745, 8.404], [6.627, 4.976, 17.517], [9.834, 4.478, 7.049], [5.654, 4.551, 9.096], [0.876, 1.902, 12.084], [8.562, 3.463, 10.698], [1.863, 9.152, 7.204], [10.144, 7.732, 7.985], [6.03, 9.548, 5.494], [9.42, 3.087, 6.244], [0.948, 4.583, 7.198], [9.185, 1.55, 6.804], [3.348, 5.159, 8.382], [5.983, 6.022, 9.81], [7.209, 9.273, 7.83], [2.166, 7.961, 6.09], [0.179, 1.766, 13.543], [10.271, 8.649, 9.37], [7.517, 7.447, 12.156], [1.078, 0.036, 7.566], [4.611, 9.432, 7.673], [5.838, 8.989, 8.628], [5.655, 7.423, 9.016], [5.017, 3.569, 15.198], [8.662, 1.879, 19.401], [1.299, 3.574, 24.259], [7.722, 9.726, 19.524], [-0.037, 3.619, 15.922], [3.738, 0.065, 24.309], [5.869, 9.014, 19.906], [6.267, 1.511, 18.553], [1.334, 1.827, 22.302], [5.933, 7.631, 18.374], [1.298, 0.074, 24.255], [6.551, 7.068, 24.26], [9.134, 8.707, 17.585], [5.176, 3.568, 22.786], [-0.072, 3.57, 22.783], [7.844, 5.317, 23.883], [7.913, 8.391, 14.573], [0.174, 1.579, 19.716], [2.521, 8.444, 16.415], [4.717, 4.395, 17.078], [2.214, 1.76, 19.563], [3.741, 3.567, 24.31], [5.176, 0.066, 22.787], [8.989, 0.07, 24.311], [4.059, 9.783, 19.055], [1.336, 8.818, 22.301], [3.075, 7.152, 14.108], [8.992, 3.569, 24.309], [8.323, 2.201, 16.381], [0.864, 8.782, 18.718], [9.307, 1.822, 22.493], [10.248, 0.736, 17.813], [1.522, 0.525, 15.983], [7.842, 8.817, 23.885], [9.312, 8.822, 22.496], [4.059, 1.817, 22.496], [0.573, 9.371, 16.814], [9.692, 5.041, 18.237], [6.586, 5.319, 22.3], [9.31, 5.319, 22.49], [-0.2, -0.12, 20.617], [9.343, 5.253, 20.119], [5.261, 7.222, 20.716], [8.012, 0.601, 17.727], [7.841, 1.819, 23.886], [4.061, 8.816, 22.493], [6.587, 8.813, 22.302], [6.551, 3.571, 24.256], [1.3, 7.068, 24.253], [6.22, 5.854, 19.511], [1.337, 5.316, 22.297], [-0.063, 1.699, 15.516], [3.993, 2.662, 17.733], [4.061, 5.316, 22.493], [-0.075, 0.072, 22.786], [5.472, 0.381, 20.726], [4.966, 3.07, 20.503], [5.814, 5.789, 13.955], [9.462, 8.598, 19.632], [4.171, 1.358, 19.295], [8.992, 7.067, 24.306], [7.508, 4.247, 20.079], [-0.072, 7.068, 22.781], [5.179, 7.066, 22.786], [2.592, 5.316, 23.882], [2.591, 1.818, 23.884], [3.741, 7.066, 24.31], [6.931, 2.268, 20.278], [2.592, 8.815, 23.884], [6.584, 1.817, 22.303], [6.548, 0.067, 24.256], [8.742, 4.241, 16.731], [6.374, 1.582, 14.27], [9.444, -0.119, 15.377], [2.796, 4.21, 20.221], [8.142, 5.426, 13.179], [7.13, 7.75, 16.509], [0.06, 8.207, 15.133], [-0.069, 3.537, 20.603], [4.385, 5.228, 18.942], [3.74, 4.331, 12.955], [3.861, 9.39, 12.242], [5.095, 7.676, 12.839], [8.417, 5.695, 15.484], [2.484, 8.148, 20.06], [3.782, 0.127, 16.149], [9.494, 9.325, 12.808], [-0.075, 6.992, 20.614], [1.017, 6.116, 14.612], [6.775, -0.534, 16.739]]}, "run_times": ["melt and quench of 2 cells with the learned potential PET-MAD, 64 runs (162 atoms): 2,107 to 6,017 s each on 4 vCPUs (AMD EPYC, Intel Xeon).", "r²SCAN relaxation, 128 runs (162 atoms): 150 to 1,161 s each on 16 vCPUs (AMD EPYC, Intel Xeon).", "HSE06 single point, 4 runs (162 atoms): 513 to 1,019 s each on 16 vCPUs (AMD EPYC, Intel Xeon)."]}